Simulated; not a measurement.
{"material": "amorphous Mg₀.₆Ga₀.₄O₁.₂ on GaSb", "family": "amorphous insulators on silicon, germanium and other cubic channels", "design": {"channel": "GaSb", "host": "Mg", "guest": "Ga", "share": 0.4, "nitrogen": 0}, "what": "one periodic stack of amorphous Mg₀.₆Ga₀.₄O₁.₂ and GaSb(001), with two interfaces", "formula": "Ga84Mg54O120Sb40", "method": "A stack is periodic, with two abrupt interfaces on GaSb(001), and has no native oxide, interlayer, hydrogen or fixed charge. Both of the channel's faces end in Ga. The insulator has just enough extra anions to take the electrons of the faces' cut bonds. The insulator was melted and quenched between the faces by the learned potential PET-MAD, with every mass set to 25 u, under restraints that keep the channel whole, its back bonds free of anions, the anions apart and the film unpolarised. Then r²SCAN relaxed it for up to about eight steps at one k-point, with the channel's inner planes held, and lined up the two sides by the potentials at their atoms. The insulator's edges are medians over 6 cells of the glass alone, which PET-MAD quenched and r²SCAN relaxed. They are from PBE0 with 1/ε∞ of exact exchange, in one snapshot of PET-MAD's zero-point and 300 K vibrations. The channel's edges are HSE06's at r²SCAN's lattice, with the valence edge raised as spin–orbit coupling raises r²SCAN's. The code is our DFT code, but for the channel's lattice and spin–orbit shift and the glass's ε∞, which are VASP's.", "check_against_measurements": {"summary": "This method failed its check, against internal photoemission from one group on 12 channels and photoemission from seven groups on silicon. Between channels, a change in the insulator's conduction edge over the channel's valence edge was 0.68 eV off (root mean square), where 0.5 was allowed and predicting no change gives 0.70. A change of insulator was 0.69 eV off for electrons, against 0.64, and 0.87 for holes, against 0.92. Without silica, both were about twice as far off as predicting no change. Against internal photoemission, the conduction edges of insulators other than silica lay 0.5 eV too low on silicon, on average, and 0.5 eV too high on germanium. Barriers for holes were 0.7 eV too high on average, and Al₂O₃'s and HfO₂'s on silicon 0.9 to 2.3 eV too high. Nine of the alloy channels weren't compared, SiGe among them. The channel's gap, which the barrier for electrons subtracts, is unchecked, as are the density, the permittivity and the bonds.", "properties": {}}, "caveats": ["The potential feels no long-range field, and it sets where the ions near the interface end up, and so the interface's dipole. Melting eight pairs again in r²SCAN moved their mean barriers by up to 0.7 eV, and the standard errors leave that out.", "A stack has a gap if r²SCAN gives it over 0.3 eV at its one k-point. The others are averaged in, and the mean is unsound if they are the majority.", "By our own rule, a cell is partly crystallised if its cations' strongest Bragg peak is over half a perfect crystal's. Glassy ones have 0.15 to 0.4 of it, and some lie between.", "The hybrid's gaps of these glasses can miss those of real films by about 2 eV either way. Silica's is 9.9 eV against a measured 8.9 (Afanas'ev and Stesmans, 2000)."], "this_stack": {"electron_barrier_ev": 1.225, "hole_barrier_ev": 3.573, "r2scan_gap_at_one_k_point_ev": 1.087}, "mean_of_all_stacks": {"electron_barrier_ev": 0.905, "hole_barrier_ev": 3.893, "percent_with_a_gap": 100.0}, "partly_crystallised": false, "strongest_bragg_peak_of_the_cations": 0.193, "mean_atom_of_the_channel_faces": {"bonds_to_insulator_anions": 1.938, "bonds_to_insulator_cations": 0.25, "bonds_along_the_face": 0.0, "share_with_under_four_bonds": 0.062}, "largest_force_left_ev_angstrom": 0.075, "quench_ps": 14.7, "structure_from_learned_potential": {"lattice_angstrom": [[12.272, 0.0, 0.0], [0.0, 12.272, 0.0], [0.0, 0.0, 35.405]], "sites_fractional": [["Ga", 0.9872, 0.9763, 0.4389], ["Ga", 0.2963, 0.2999, 0.4384], ["Ga", 0.0365, 0.521, 0.4324], ["Ga", 0.2139, 0.7447, 0.4342], ["Ga", 0.5308, 0.0402, 0.4388], ["Ga", 0.7098, 0.2243, 0.417], ["Ga", 0.5044, 0.4851, 0.4373], ["Ga", 0.7985, 0.7667, 0.4325], ["Sb", 0.143, 0.3797, 0.3911], ["Sb", 0.3769, 0.1313, 0.3949], ["Sb", 0.1269, 0.8891, 0.3883], ["Sb", 0.3786, 0.6317, 0.3983], ["Sb", 0.6229, 0.3888, 0.3834], ["Sb", 0.8818, 0.1208, 0.3933], ["Sb", 0.6382, 0.8839, 0.3968], ["Sb", 0.8838, 0.6171, 0.3882], ["Ga", 0.0066, 0.254, 0.3488], ["Ga", 0.2582, 0.0099, 0.3472], ["Ga", 0.0026, 0.752, 0.347], ["Ga", 0.2585, 0.5088, 0.3476], ["Ga", 0.4961, 0.2479, 0.3467], ["Ga", 0.7519, 0.9991, 0.3473], ["Ga", 0.5064, 0.757, 0.3516], ["Ga", 0.7567, 0.5069, 0.3439], ["Sb", 0.125, 0.125, 0.3033], ["Sb", 0.375, 0.375, 0.3033], ["Sb", 0.125, 0.625, 0.3033], ["Sb", 0.375, 0.875, 0.3033], ["Sb", 0.625, 0.125, 0.3033], ["Sb", 0.875, 0.375, 0.3033], ["Sb", 0.625, 0.625, 0.3033], ["Sb", 0.875, 0.875, 0.3033], ["Ga", 0.0, 0.0, 0.26], ["Ga", 0.25, 0.25, 0.26], ["Ga", 0.0, 0.5, 0.26], ["Ga", 0.25, 0.75, 0.26], ["Ga", 0.5, 0.0, 0.26], ["Ga", 0.75, 0.25, 0.26], ["Ga", 0.5, 0.5, 0.26], ["Ga", 0.75, 0.75, 0.26], ["Sb", 0.125, 0.375, 0.2166], ["Sb", 0.375, 0.125, 0.2166], ["Sb", 0.125, 0.875, 0.2166], ["Sb", 0.375, 0.625, 0.2166], ["Sb", 0.625, 0.375, 0.2166], ["Sb", 0.875, 0.125, 0.2166], ["Sb", 0.625, 0.875, 0.2166], ["Sb", 0.875, 0.625, 0.2166], ["Ga", 0.0, 0.25, 0.1733], ["Ga", 0.25, 0.0, 0.1733], ["Ga", 0.0, 0.75, 0.1733], ["Ga", 0.25, 0.5, 0.1733], ["Ga", 0.5, 0.25, 0.1733], ["Ga", 0.75, 0.0, 0.1733], ["Ga", 0.5, 0.75, 0.1733], ["Ga", 0.75, 0.5, 0.1733], ["Sb", 0.125, 0.125, 0.13], ["Sb", 0.375, 0.375, 0.13], ["Sb", 0.125, 0.625, 0.13], ["Sb", 0.375, 0.875, 0.13], ["Sb", 0.625, 0.125, 0.13], ["Sb", 0.875, 0.375, 0.13], ["Sb", 0.625, 0.625, 0.13], ["Sb", 0.875, 0.875, 0.13], ["Ga", 0.0023, 0.9969, 0.0864], ["Ga", 0.2473, 0.2538, 0.0865], ["Ga", 0.0059, 0.4944, 0.0851], ["Ga", 0.2486, 0.7494, 0.0839], ["Ga", 0.4964, 0.0054, 0.0853], ["Ga", 0.7515, 0.2499, 0.0846], ["Ga", 0.4986, 0.4992, 0.0868], ["Ga", 0.7461, 0.7553, 0.0853], ["Sb", 0.1261, 0.3667, 0.0377], ["Sb", 0.3657, 0.1303, 0.0428], ["Sb", 0.1172, 0.873, 0.0383], ["Sb", 0.3677, 0.6115, 0.0415], ["Sb", 0.6188, 0.3755, 0.042], ["Sb", 0.885, 0.1229, 0.0421], ["Sb", 0.6198, 0.8821, 0.0405], ["Sb", 0.8775, 0.6242, 0.0446], ["Ga", 0.0334, 0.2088, 0.9931], ["Ga", 0.2307, 0.0157, 0.9974], ["Ga", 0.9637, 0.7647, 0.996], ["Ga", 0.266, 0.4693, 0.9913], ["Ga", 0.4667, 0.276, 0.999], ["Ga", 0.7686, 0.9947, 0.997], ["Ga", 0.515, 0.7174, 0.0026], ["Ga", 0.7338, 0.519, 0.003], ["Mg", 0.3306, 0.2826, 0.6075], ["Mg", 0.44, 0.4235, 0.7686], ["Ga", 0.5517, 0.1652, 0.56], ["O", 0.6777, 0.9646, 0.6453], ["O", 0.6865, 0.1639, 0.8866], ["O", 0.961, 0.722, 0.5282], ["O", 0.0404, 0.4144, 0.5484], ["Mg", 0.9244, 0.4655, 0.8577], ["O", 0.0611, 0.5085, 0.6414], ["O", 0.1376, 0.6355, 0.7967], ["Mg", 0.5779, 0.8221, 0.6523], ["O", 0.27, 0.64, 0.6124], ["O", 0.0026, 0.7131, 0.949], ["Mg", 0.478, 0.3941, 0.9277], ["Mg", 0.4412, 0.4967, 0.6755], ["Ga", 0.9542, 0.5976, 0.6257], ["O", 0.7126, 0.5717, 0.7934], ["Mg", 0.6737, 0.3254, 0.8646], ["O", 0.1294, 0.6379, 0.7158], ["O", 0.9037, 0.311, 0.665], ["Mg", 0.7769, 0.4504, 0.5707], ["Ga", 0.44, 0.7676, 0.8506], ["Mg", 0.8681, 0.7427, 0.7039], ["O", 0.4771, 0.2721, 0.7662], ["O", 0.9135, 0.2296, 0.7668], ["Mg", 0.9072, 0.9775, 0.8499], ["O", 0.4908, 0.9736, 0.4813], ["O", 0.2443, 0.2348, 0.903], ["Ga", 0.7677, 0.997, 0.6031], ["O", 0.0902, 0.66, 0.4382], ["Ga", 0.1044, 0.9312, 0.794], ["O", 0.4604, 0.6751, 0.571], ["Mg", 0.1015, 0.1207, 0.9098], ["O", 0.6357, 0.9307, 0.8507], ["Ga", 0.5492, 0.1701, 0.9108], ["O", 0.7625, 0.6791, 0.9181], ["Mg", 0.7563, 0.4185, 0.7787], ["Mg", 0.3779, 0.9886, 0.8565], ["O", 0.1323, 0.8287, 0.7573], ["O", 0.0861, 0.0084, 0.6408], ["Ga", 0.5477, 0.3963, 0.6111], ["O", 0.3374, 0.9815, 0.9644], ["O", 0.9562, 0.0636, 0.8957], ["O", 0.5863, 0.0947, 0.802], ["O", 0.3794, 0.3828, 0.9746], ["Ga", 0.4467, 0.1451, 0.7917], ["Ga", 0.7096, 0.5677, 0.4977], ["Ga", 0.9443, 0.0275, 0.6748], ["O", 0.9033, 0.4511, 0.7997], ["Ga", 0.6753, 0.0716, 0.8441], ["Mg", 0.3614, 0.2507, 0.8633], ["Ga", 0.6048, 0.6353, 0.5798], ["O", 0.9151, 0.8501, 0.4534], ["O", 0.2131, 0.7724, 0.6625], ["Mg", 0.1606, 0.1474, 0.6656], ["Mg", 0.4481, 0.2007, 0.7087], ["O", 0.2517, 0.315, 0.5602], ["O", 0.1331, 0.7045, 0.8892], ["O", 0.5237, 0.8627, 0.7053], ["O", 0.3819, 0.5103, 0.899], ["O", 0.2682, 0.115, 0.6121], ["Ga", 0.9104, 0.3874, 0.9306], ["Mg", 0.575, 0.9189, 0.7997], ["O", 0.8531, 0.6417, 0.6611], ["O", 0.6004, 0.487, 0.4769], ["O", 0.0632, 0.3843, 0.7147], ["Ga", 0.6347, 0.3349, 0.6875], ["O", 0.6431, 0.2575, 0.5293], ["Mg", 0.4647, 0.7072, 0.7207], ["O", 0.4086, 0.0623, 0.7495], ["O", 0.3594, 0.1267, 0.8309], ["Ga", 0.3479, 0.7421, 0.6397], ["Ga", 0.5786, 0.6007, 0.7734], ["O", 0.8698, 0.0859, 0.629], ["O", 0.7067, 0.0919, 0.5684], ["O", 0.5615, 0.7467, 0.7677], ["Ga", 0.4341, 0.9799, 0.7039], ["O", 0.0314, 0.4798, 0.4814], ["O", 0.1324, 0.1106, 0.9697], ["Mg", 0.4045, 0.0304, 0.6196], ["Mg", 0.4768, 0.6303, 0.9195], ["Mg", 0.8446, 0.1709, 0.9141], ["Mg", 0.8312, 0.7771, 0.6269], ["O", 0.5769, 0.5157, 0.9339], ["O", 0.6276, 0.8631, 0.9357], ["Ga", 0.2938, 0.2198, 0.5227], ["O", 0.2262, 0.3001, 0.4847], ["O", 0.4293, 0.361, 0.4533], ["Mg", 0.5426, 0.2847, 0.4868], ["Mg", 0.8643, 0.2324, 0.7136], ["O", 0.8201, 0.071, 0.7082], ["O", 0.6607, 0.6567, 0.9908], ["O", 0.1286, 0.3015, 0.7793], ["O", 0.5615, 0.6974, 0.8705], ["O", 0.8422, 0.8508, 0.9759], ["O", 0.2842, 0.4576, 0.7651], ["Ga", 0.0086, 0.1183, 0.52], ["O", 0.8742, 0.5646, 0.585], ["O", 0.82, 0.2998, 0.5837], ["O", 0.2859, 0.502, 0.689], ["Mg", 0.1826, 0.5975, 0.6596], ["Ga", 0.2594, 0.0677, 0.7377], ["O", 0.5396, 0.2459, 0.9551], ["Ga", 0.0889, 0.6028, 0.9304], ["O", 0.8118, 0.0858, 0.8236], ["O", 0.7749, 0.6921, 0.4763], ["Ga", 0.208, 0.85, 0.8821], ["O", 0.1861, 0.7911, 0.4853], ["O", 0.7087, 0.3013, 0.8112], ["O", 0.0466, 0.0162, 0.4866], ["O", 0.83, 0.8727, 0.5796], ["O", 0.3623, 0.8399, 0.8895], ["Ga", 0.7156, 0.5344, 0.9206], ["Mg", 0.6344, 0.5727, 0.8443], ["O", 0.9721, 0.5141, 0.9127], ["Mg", 0.2321, 0.4138, 0.8966], ["Ga", 0.775, 0.2092, 0.5447], ["O", 0.9989, 0.7425, 0.6153], ["O", 0.1845, 0.8558, 0.8304], ["Ga", 0.652, 0.8262, 0.7343], ["O", 0.1357, 0.2868, 0.6363], ["Ga", 0.2588, 0.5731, 0.7336], ["O", 0.32, 0.3888, 0.8414], ["Ga", 0.4055, 0.0126, 0.5202], ["Mg", 0.9401, 0.3708, 0.5069], ["O", 0.458, 0.6703, 0.6668], ["O", 0.4503, 0.7393, 0.9576], ["O", 0.4994, 0.2557, 0.5987], ["Mg", 0.1897, 0.9329, 0.5151], ["Mg", 0.0603, 0.1689, 0.7574], ["Mg", 0.8346, 0.0177, 0.7688], ["Mg", 0.2666, 0.7506, 0.7964], ["O", 0.1094, 0.929, 0.5631], ["Mg", 0.6958, 0.608, 0.6618], ["O", 0.7921, 0.0612, 0.9525], ["O", 0.9618, 0.9574, 0.7987], ["O", 0.0313, 0.1253, 0.7026], ["Ga", 0.0596, 0.6964, 0.7566], ["O", 0.9405, 0.6343, 0.8473], ["Mg", 0.1811, 0.434, 0.5195], ["Mg", 0.994, 0.8243, 0.569], ["O", 0.5058, 0.5418, 0.7338], ["Ga", 0.8281, 0.2339, 0.63], ["O", 0.869, 0.3168, 0.8831], ["O", 0.4306, 0.8634, 0.6245], ["O", 0.4843, 0.3401, 0.6863], ["O", 0.512, 0.2967, 0.8823], ["Ga", 0.6829, 0.0823, 0.6817], ["O", 0.2848, 0.95, 0.7061], ["O", 0.6032, 0.1416, 0.7195], ["O", 0.4264, 0.8791, 0.8168], ["O", 0.1184, 0.4744, 0.8562], ["Mg", 0.2273, 0.8051, 0.7149], ["O", 0.4434, 0.1926, 0.5192], ["O", 0.4037, 0.4495, 0.6126], ["Ga", 0.094, 0.621, 0.8457], ["Mg", 0.9604, 0.5592, 0.5381], ["Mg", 0.6853, 0.8229, 0.8853], ["O", 0.6634, 0.7152, 0.6199], ["O", 0.7307, 0.4814, 0.8723], ["O", 0.6295, 0.4585, 0.6538], ["Mg", 0.4527, 0.8916, 0.9373], ["O", 0.3443, 0.6596, 0.8343], ["Mg", 0.8541, 0.2385, 0.8183], ["O", 0.7937, 0.4558, 0.9574], ["O", 0.6226, 0.4843, 0.5781], ["Mg", 0.0766, 0.8469, 0.6478], ["Mg", 0.6374, 0.2241, 0.7662], ["Ga", 0.0419, 0.3738, 0.6645], ["O", 0.2611, 0.1977, 0.7104], ["Mg", 0.9093, 0.7119, 0.8965], ["O", 0.9628, 0.259, 0.9494], ["Mg", 0.8036, 0.761, 0.5293], ["Mg", 0.9963, 0.375, 0.764], ["O", 0.3433, 0.8669, 0.5335], ["O", 0.3241, 0.7074, 0.7451], ["O", 0.4539, 0.0807, 0.668], ["Mg", 0.291, 0.7191, 0.5213], ["O", 0.8934, 0.2107, 0.5106], ["O", 0.6974, 0.2218, 0.6565], ["O", 0.2653, 0.0725, 0.5181], ["Mg", 0.8681, 0.6134, 0.7977], ["Mg", 0.1003, 0.3068, 0.5824], ["O", 0.6802, 0.6675, 0.5374], ["Mg", 0.4533, 0.8406, 0.5707], ["O", 0.8525, 0.858, 0.8841], ["O", 0.9292, 0.8728, 0.6748], ["O", 0.9138, 0.6939, 0.7538], ["O", 0.7047, 0.7397, 0.6979], ["O", 0.5108, 0.5132, 0.8134], ["Ga", 0.1413, 0.0472, 0.5933], ["Ga", 0.389, 0.5203, 0.847], ["Mg", 0.8793, 0.9506, 0.9276], ["O", 0.4534, 0.0579, 0.9031], ["O", 0.7074, 0.9218, 0.7658], ["O", 0.8184, 0.4747, 0.5165], ["Mg", 0.0233, 0.7479, 0.4791], ["Mg", 0.1947, 0.4093, 0.8103], ["O", 0.1909, 0.5055, 0.9462], ["Mg", 0.2116, 0.3442, 0.7305], ["O", 0.1615, 0.0581, 0.775], ["O", 0.4809, 0.0236, 0.5675], ["O", 0.6112, 0.1703, 0.4502], ["Ga", 0.7161, 0.7663, 0.9592], ["O", 0.7237, 0.3383, 0.7303], ["Ga", 0.3528, 0.5608, 0.58], ["O", 0.2032, 0.9965, 0.895], ["O", 0.2778, 0.5632, 0.5342], ["O", 0.0648, 0.1548, 0.5646], ["Mg", 0.3081, 0.0913, 0.9256]]}, "structure_after_r2scan": {"lattice_angstrom": [[12.272, 0.0, 0.0], [0.0, 12.272, 0.0], [0.0, 0.0, 35.405]], "sites_fractional": [["Ga", 0.9815, 0.9679, 0.4393], ["Ga", 0.2939, 0.2919, 0.4384], ["Ga", 0.0346, 0.5113, 0.4325], ["Ga", 0.2095, 0.7361, 0.4345], ["Ga", 0.5303, 0.032, 0.4391], ["Ga", 0.7081, 0.2199, 0.4181], ["Ga", 0.502, 0.4756, 0.438], ["Ga", 0.7943, 0.7597, 0.4315], ["Sb", 0.145, 0.3758, 0.3908], ["Sb", 0.3777, 0.1265, 0.3955], ["Sb", 0.1251, 0.8843, 0.3893], ["Sb", 0.3779, 0.6271, 0.4], ["Sb", 0.6222, 0.3846, 0.3837], ["Sb", 0.8806, 0.1171, 0.3943], ["Sb", 0.6378, 0.8804, 0.3968], ["Sb", 0.8845, 0.613, 0.3881], ["Ga", 0.0059, 0.2523, 0.3491], ["Ga", 0.2562, 0.0075, 0.3476], ["Ga", 0.0019, 0.7504, 0.3469], ["Ga", 0.2587, 0.5084, 0.3479], ["Ga", 0.4941, 0.2451, 0.3467], ["Ga", 0.7503, 0.9976, 0.3474], ["Ga", 0.5041, 0.7541, 0.3517], ["Ga", 0.7549, 0.505, 0.3439], ["Sb", 0.125, 0.125, 0.3033], ["Sb", 0.375, 0.375, 0.3033], ["Sb", 0.125, 0.625, 0.3033], ["Sb", 0.375, 0.875, 0.3033], ["Sb", 0.625, 0.125, 0.3033], ["Sb", 0.875, 0.375, 0.3033], ["Sb", 0.625, 0.625, 0.3033], ["Sb", 0.875, 0.875, 0.3033], ["Ga", 0.0, 0.0, 0.26], ["Ga", 0.25, 0.25, 0.26], ["Ga", 0.0, 0.5, 0.26], ["Ga", 0.25, 0.75, 0.26], ["Ga", 0.5, 0.0, 0.26], ["Ga", 0.75, 0.25, 0.26], ["Ga", 0.5, 0.5, 0.26], ["Ga", 0.75, 0.75, 0.26], ["Sb", 0.125, 0.375, 0.2166], ["Sb", 0.375, 0.125, 0.2166], ["Sb", 0.125, 0.875, 0.2166], ["Sb", 0.375, 0.625, 0.2166], ["Sb", 0.625, 0.375, 0.2166], ["Sb", 0.875, 0.125, 0.2166], ["Sb", 0.625, 0.875, 0.2166], ["Sb", 0.875, 0.625, 0.2166], ["Ga", 0.0, 0.25, 0.1733], ["Ga", 0.25, 0.0, 0.1733], ["Ga", 0.0, 0.75, 0.1733], ["Ga", 0.25, 0.5, 0.1733], ["Ga", 0.5, 0.25, 0.1733], ["Ga", 0.75, 0.0, 0.1733], ["Ga", 0.5, 0.75, 0.1733], ["Ga", 0.75, 0.5, 0.1733], ["Sb", 0.125, 0.125, 0.13], ["Sb", 0.375, 0.375, 0.13], ["Sb", 0.125, 0.625, 0.13], ["Sb", 0.375, 0.875, 0.13], ["Sb", 0.625, 0.125, 0.13], ["Sb", 0.875, 0.375, 0.13], ["Sb", 0.625, 0.625, 0.13], ["Sb", 0.875, 0.875, 0.13], ["Ga", 0.0004, 0.9976, 0.0863], ["Ga", 0.245, 0.2551, 0.0865], ["Ga", 0.004, 0.4954, 0.0851], ["Ga", 0.2471, 0.7486, 0.0837], ["Ga", 0.4941, 0.0064, 0.0854], ["Ga", 0.75, 0.2504, 0.0846], ["Ga", 0.4971, 0.4992, 0.0869], ["Ga", 0.7441, 0.7564, 0.0856], ["Sb", 0.1172, 0.3627, 0.0379], ["Sb", 0.3593, 0.1273, 0.0431], ["Sb", 0.1101, 0.8689, 0.0387], ["Sb", 0.3622, 0.6073, 0.0415], ["Sb", 0.6132, 0.3718, 0.0421], ["Sb", 0.8781, 0.1188, 0.0419], ["Sb", 0.6137, 0.8794, 0.0408], ["Sb", 0.8715, 0.6218, 0.0452], ["Ga", 0.0226, 0.2046, 0.9927], ["Ga", 0.2202, 0.0131, 0.9987], ["Ga", 0.9554, 0.7612, 0.9967], ["Ga", 0.2559, 0.464, 0.9919], ["Ga", 0.4591, 0.2724, 0.9998], ["Ga", 0.7603, 0.9889, 0.997], ["Ga", 0.509, 0.7145, 0.0035], ["Ga", 0.7268, 0.5164, 0.0041], ["Mg", 0.3231, 0.2633, 0.6057], ["Mg", 0.4266, 0.3991, 0.7488], ["Ga", 0.5456, 0.1515, 0.5602], ["O", 0.6629, 0.9539, 0.6463], ["O", 0.6697, 0.1633, 0.8866], ["O", 0.9533, 0.7135, 0.5283], ["O", 0.0304, 0.4074, 0.55], ["Mg", 0.9321, 0.4537, 0.8573], ["O", 0.053, 0.4914, 0.6414], ["O", 0.1214, 0.6119, 0.7953], ["Mg", 0.5691, 0.8057, 0.654], ["O", 0.2636, 0.6321, 0.6102], ["O", 0.9937, 0.7099, 0.9497], ["Mg", 0.4629, 0.3902, 0.9289], ["Mg", 0.433, 0.4887, 0.6702], ["Ga", 0.9477, 0.5851, 0.6296], ["O", 0.6997, 0.5653, 0.7953], ["Mg", 0.636, 0.3205, 0.8622], ["O", 0.1143, 0.6253, 0.7135], ["O", 0.8934, 0.2955, 0.6674], ["Mg", 0.7734, 0.441, 0.5718], ["Ga", 0.4249, 0.7575, 0.8507], ["Mg", 0.8532, 0.7358, 0.7014], ["O", 0.4598, 0.2575, 0.7681], ["O", 0.8937, 0.2171, 0.7687], ["Mg", 0.8939, 0.9714, 0.8505], ["O", 0.4905, 0.9667, 0.4819], ["O", 0.2275, 0.2233, 0.9032], ["Ga", 0.7609, 0.9787, 0.6057], ["O", 0.0864, 0.6506, 0.4391], ["Ga", 0.0905, 0.9139, 0.7947], ["O", 0.4504, 0.6629, 0.5666], ["Mg", 0.0931, 0.1119, 0.9082], ["O", 0.6284, 0.9229, 0.8514], ["Ga", 0.5331, 0.1638, 0.9116], ["O", 0.7468, 0.6699, 0.9184], ["Mg", 0.7401, 0.4123, 0.78], ["Mg", 0.3607, 0.9795, 0.8589], ["O", 0.1186, 0.8093, 0.7588], ["O", 0.0818, 0.9988, 0.6411], ["Ga", 0.5405, 0.3821, 0.6087], ["O", 0.325, 0.9761, 0.9655], ["O", 0.9459, 0.0573, 0.8958], ["O", 0.5737, 0.0856, 0.8027], ["O", 0.3667, 0.3746, 0.9758], ["Ga", 0.4317, 0.1302, 0.793], ["Ga", 0.7063, 0.5592, 0.498], ["Ga", 0.933, 0.0156, 0.6804], ["O", 0.8898, 0.439, 0.8006], ["Ga", 0.6611, 0.0653, 0.8457], ["Mg", 0.3396, 0.2439, 0.8625], ["Ga", 0.5912, 0.6194, 0.5772], ["O", 0.9078, 0.8427, 0.4548], ["O", 0.2056, 0.7606, 0.662], ["Mg", 0.1457, 0.1318, 0.6682], ["Mg", 0.4298, 0.1832, 0.7103], ["O", 0.2411, 0.3034, 0.5602], ["O", 0.1241, 0.693, 0.8899], ["O", 0.5086, 0.848, 0.7063], ["O", 0.3714, 0.5048, 0.8991], ["O", 0.2665, 0.1023, 0.6095], ["Ga", 0.8972, 0.3855, 0.9303], ["Mg", 0.5628, 0.9092, 0.8013], ["O", 0.8346, 0.6259, 0.6605], ["O", 0.5967, 0.4773, 0.4782], ["O", 0.053, 0.3739, 0.7167], ["Ga", 0.6144, 0.3149, 0.6898], ["O", 0.6382, 0.2436, 0.5306], ["Mg", 0.4515, 0.6914, 0.7212], ["O", 0.3971, 0.0477, 0.7499], ["O", 0.3453, 0.116, 0.8324], ["Ga", 0.3403, 0.7309, 0.6396], ["Ga", 0.5602, 0.5879, 0.7766], ["O", 0.8605, 0.0698, 0.6323], ["O", 0.7045, 0.0785, 0.5709], ["O", 0.5462, 0.7353, 0.7698], ["Ga", 0.4164, 0.9618, 0.7046], ["O", 0.0289, 0.465, 0.4811], ["O", 0.1214, 0.1055, 0.97], ["Mg", 0.4004, 0.0175, 0.6198], ["Mg", 0.4603, 0.6267, 0.9212], ["Mg", 0.8367, 0.1675, 0.9146], ["Mg", 0.8032, 0.7172, 0.6105], ["O", 0.5569, 0.5139, 0.9413], ["O", 0.6204, 0.8599, 0.9377], ["Ga", 0.2867, 0.2098, 0.5224], ["O", 0.222, 0.2912, 0.4843], ["O", 0.4263, 0.3528, 0.4539], ["Mg", 0.5383, 0.2746, 0.4876], ["Mg", 0.8394, 0.2267, 0.716], ["O", 0.8037, 0.064, 0.7097], ["O", 0.6562, 0.6555, 0.9933], ["O", 0.1098, 0.2838, 0.7832], ["O", 0.5476, 0.6932, 0.8723], ["O", 0.8343, 0.8466, 0.9767], ["O", 0.2709, 0.4362, 0.7606], ["Ga", 0.0017, 0.1052, 0.5213], ["O", 0.8611, 0.5669, 0.5873], ["O", 0.8144, 0.2894, 0.5858], ["O", 0.2819, 0.5049, 0.6844], ["Mg", 0.1732, 0.5905, 0.6566], ["Ga", 0.245, 0.051, 0.7394], ["O", 0.5293, 0.2411, 0.9556], ["Ga", 0.078, 0.5979, 0.9316], ["O", 0.7973, 0.0806, 0.8253], ["O", 0.7646, 0.6841, 0.4749], ["Ga", 0.1965, 0.8365, 0.8826], ["O", 0.1811, 0.7815, 0.4857], ["O", 0.6903, 0.2947, 0.8117], ["O", 0.0404, 0.0065, 0.487], ["O", 0.8176, 0.855, 0.5788], ["O", 0.349, 0.8268, 0.8907], ["Ga", 0.6927, 0.5262, 0.9233], ["Mg", 0.6242, 0.5705, 0.8466], ["O", 0.9605, 0.5127, 0.9135], ["Mg", 0.2173, 0.4103, 0.896], ["Ga", 0.7699, 0.1964, 0.547], ["O", 0.9912, 0.7288, 0.6171], ["O", 0.1627, 0.832, 0.8314], ["Ga", 0.6364, 0.8117, 0.7358], ["O", 0.122, 0.2694, 0.638], ["Ga", 0.2424, 0.5555, 0.7305], ["O", 0.2975, 0.3845, 0.8432], ["Ga", 0.3998, 0.0022, 0.5199], ["Mg", 0.9341, 0.3612, 0.5075], ["O", 0.4534, 0.6607, 0.6659], ["O", 0.4408, 0.7374, 0.9592], ["O", 0.4915, 0.2411, 0.5993], ["Mg", 0.1836, 0.9229, 0.5153], ["Mg", 0.0375, 0.1423, 0.7647], ["Mg", 0.8161, 0.0126, 0.7703], ["Mg", 0.2473, 0.73, 0.7953], ["O", 0.1006, 0.9193, 0.5629], ["Mg", 0.6752, 0.593, 0.6646], ["O", 0.7854, 0.0565, 0.9527], ["O", 0.9528, 0.9638, 0.7982], ["O", 0.0259, 0.106, 0.7077], ["Ga", 0.0435, 0.6773, 0.7551], ["O", 0.9283, 0.6272, 0.8471], ["Mg", 0.1704, 0.4231, 0.5187], ["Mg", 0.9864, 0.813, 0.5707], ["O", 0.5022, 0.535, 0.7332], ["Ga", 0.8197, 0.2188, 0.6317], ["O", 0.8703, 0.3128, 0.8822], ["O", 0.4231, 0.8512, 0.6239], ["O", 0.4626, 0.3353, 0.6952], ["O", 0.4862, 0.2879, 0.8834], ["Ga", 0.6687, 0.0727, 0.6815], ["O", 0.2679, 0.9339, 0.7078], ["O", 0.5922, 0.1484, 0.7176], ["O", 0.4146, 0.8741, 0.8191], ["O", 0.101, 0.4678, 0.8561], ["Mg", 0.2112, 0.7878, 0.7152], ["O", 0.437, 0.1842, 0.52], ["O", 0.3978, 0.439, 0.6107], ["Ga", 0.0817, 0.6163, 0.8457], ["Mg", 0.9523, 0.5526, 0.5401], ["Mg", 0.6723, 0.816, 0.8868], ["O", 0.6449, 0.6935, 0.6191], ["O", 0.6965, 0.465, 0.8765], ["O", 0.6048, 0.4409, 0.6544], ["Mg", 0.4422, 0.8883, 0.9383], ["O", 0.3304, 0.649, 0.8338], ["Mg", 0.8362, 0.2365, 0.8219], ["O", 0.7814, 0.4519, 0.9581], ["O", 0.6173, 0.47, 0.5768], ["Mg", 0.0661, 0.8383, 0.65], ["Mg", 0.6202, 0.2167, 0.7681], ["Ga", 0.0322, 0.3587, 0.6667], ["O", 0.2506, 0.1802, 0.7116], ["Mg", 0.8949, 0.7003, 0.8973], ["O", 0.9467, 0.2581, 0.951], ["Mg", 0.7971, 0.7591, 0.5246], ["Mg", 0.98, 0.3578, 0.7652], ["O", 0.3379, 0.8574, 0.5329], ["O", 0.3089, 0.6887, 0.7446], ["O", 0.4419, 0.065, 0.6696], ["Mg", 0.2875, 0.7082, 0.521], ["O", 0.888, 0.2004, 0.5128], ["O", 0.6852, 0.2118, 0.656], ["O", 0.26, 0.0624, 0.5169], ["Mg", 0.8553, 0.6025, 0.798], ["Mg", 0.0906, 0.2969, 0.5837], ["O", 0.6817, 0.6579, 0.5389], ["Mg", 0.4471, 0.8307, 0.5703], ["O", 0.8425, 0.8495, 0.8849], ["O", 0.9378, 0.8652, 0.684], ["O", 0.8979, 0.6787, 0.7524], ["O", 0.6878, 0.7297, 0.6977], ["O", 0.503, 0.5061, 0.8172], ["Ga", 0.1358, 0.0364, 0.594], ["Ga", 0.3783, 0.5095, 0.8468], ["Mg", 0.8706, 0.9438, 0.9278], ["O", 0.442, 0.047, 0.9049], ["O", 0.692, 0.9127, 0.7658], ["O", 0.8154, 0.4679, 0.5179], ["Mg", 0.0193, 0.74, 0.4794], ["Mg", 0.1797, 0.4064, 0.8089], ["O", 0.1799, 0.4994, 0.9467], ["Mg", 0.19, 0.3141, 0.7352], ["O", 0.1552, 0.0411, 0.7787], ["O", 0.4767, 0.0108, 0.5673], ["O", 0.6086, 0.1634, 0.4503], ["Ga", 0.7084, 0.7608, 0.9599], ["O", 0.7086, 0.3333, 0.7314], ["Ga", 0.3432, 0.5486, 0.5783], ["O", 0.1954, 0.9851, 0.8937], ["O", 0.2683, 0.5512, 0.5328], ["O", 0.0576, 0.1442, 0.5656], ["Mg", 0.2956, 0.0843, 0.9266]]}, "definitions": "The barrier for holes is the channel's valence edge less the insulator's, and that for electrons is the insulator's conduction edge less the channel's. By our own rule, the glass's valence edge passes over one filled level for every 20 anions, which in oxides usually puts it 0.2 to 0.7 eV under the highest, and with nitrogen can put it further. Its conduction edge passes over up to as many empty levels that are spread over fewer than ten atoms.", "run_times": ["r²SCAN and HSE06 on the channel's crystal in our DFT code (8 atoms): 64 s on 16 vCPUs (AMD EPYC).", "melt, quench and vibrations of the glass with PET-MAD, 6 runs (132 atoms): 2,598 to 3,046 s each on 4 vCPUs (AMD EPYC).", "r²SCAN relaxation of the glass in our DFT code, 6 runs (132 atoms): 172 to 951 s each on 16 vCPUs (AMD EPYC, Intel Xeon).", "levels of the glass in our DFT code, once with HSE06 and twice with dielectric-dependent PBE0, 6 runs (132 atoms): 370 to 1,791 s each on 16 vCPUs (AMD EPYC, Intel Xeon).", "melt and quench of the insulator on the channel with PET-MAD, 10 runs (298 atoms): 902 to 1,756 s each on 16 vCPUs (AMD EPYC, Intel Xeon).", "r²SCAN relaxation of the stack in our DFT code, 10 runs (298 atoms): 430 to 1,107 s each on 16 vCPUs (AMD EPYC, Intel Xeon)."]}